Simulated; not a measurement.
{"formula": "KNaMg2Si4O10F2", "space_group": "C2/m", "property": "Seebeck coefficient against doping and temperature", "of": {"carriers": "electrons"}, "method": {"name": "Boltzmann equation at a constant relaxation time, on HSE06's bands with spin–orbit coupling, as our own script fitted them to its levels and r²SCAN's", "program": "The DFT code and BoltzTraP2 26.3.1", "known_error": "In our only tests with gaps over 1 eV in r²SCAN, on three oxides and TiCoSb, whose gaps reach 2.2 eV, it fell short of all 14 measured coefficients, typically by a third. Our checks add no k-points between the lines that a note describes, so a value can occasionally be off by several times what they show, above all where many bands cross near an edge, as in a supercell."}, "notes": ["Each mass is that of one parabolic band with as many electrons and the same conductivity or Seebeck coefficient.", "The values without an axis are for grains of all orientations side by side. In so low a symmetry the axes are the conductivity's principal ones, which are found anew at each doping and temperature.", "While one sign of carrier conducts, the coefficient depends on how the relaxation time changes with energy, and not on its length. The second set of values has scattering in proportion to the density of states, which in doped crystals missed measurements by more, nearly always falling short, and sometimes had the wrong sign.", "The highest power factor is sought among the dopings of 10¹⁷ to 10²¹ per cm³ that give the coefficient the carriers' own sign, and leave the Fermi level within 0.5 eV of the gap.", "Doping only moves the Fermi level in the static crystal's bands, which is crude at 10²¹ per cm³. Phonon drag and polarons are left out, and whether the crystal can be so doped or so heated isn't calculated.", "The remaining notes are on the crystal's structure and ground state.", "The gap in r²SCAN is typically 20 to 30% too narrow, by our tests."], "caution": "Some of these results are doubtful; see the notes after them.", "values": {"net_doping_per_cm3": [1e+18, 1e+19, 1e+20, 1e+21], "seebeck_coefficient_microvolt_per_K": {"300 K": [-404, -213, -68, null], "600 K": [-494, -298, -124, null], "900 K": [-546, -349, -164, null]}, "seebeck_coefficient_with_scattering_by_density_of_states_microvolt_per_K": {"300 K": [-360, -173, -44, null], "600 K": [-447, -253, -87, null], "900 K": [-497, -301, -121, null]}, "seebeck_coefficient_by_axis_microvolt_per_K": {"best conducting": {"300 K": [-404, -214, -69, null], "600 K": [-495, -300, -126, null], "900 K": [-550, -353, -169, null]}, "second": {"300 K": [-404, -214, -69, null], "600 K": [-495, -300, -126, null], "900 K": [-550, -353, -169, null]}, "third": {"300 K": [-404, -212, -67, null], "600 K": [-491, -295, -118, null], "900 K": [-537, -340, -152, null]}}, "conductivity_over_relaxation_time_1e18_per_ohm_m_s": {"300 K": [0.056, 0.55, 5.4, null], "600 K": [0.054, 0.54, 5.2, null], "900 K": [0.053, 0.52, 5.1, null]}, "conductivity_over_relaxation_time_by_axis_1e18_per_ohm_m_s": {"best conducting": {"300 K": [0.059, 0.58, 5.7, null], "600 K": [0.057, 0.57, 5.6, null], "900 K": [0.056, 0.56, 5.5, null]}, "second": {"300 K": [0.058, 0.58, 5.7, null], "600 K": [0.057, 0.57, 5.6, null], "900 K": [0.056, 0.56, 5.5, null]}, "third": {"300 K": [0.05, 0.5, 4.7, null], "600 K": [0.048, 0.48, 4.6, null], "900 K": [0.046, 0.45, 4.3, null]}}, "fermi_level_above_the_conduction_band_bottom_eV": {"300 K": [-0.06, 0.01, 0.15, null], "600 K": [-0.17, -0.04, 0.13, null], "900 K": [-0.3, -0.12, 0.11, null]}, "conductivity_mass_in_electron_masses": {"300 K": [0.51, 0.51, 0.53, null], "600 K": [0.52, 0.52, 0.54, null], "900 K": [0.54, 0.54, 0.55, null]}, "seebeck_mass_in_electron_masses": {"300 K": [0.5, 0.5, 0.5, null], "600 K": [0.5, 0.5, 0.5, null], "900 K": [0.5, 0.5, 0.5, null]}, "highest_power_factor_over_relaxation_time_1e10_W_per_m_K2_s": {"300 K": 3.0, "600 K": 8.1, "900 K": 14}, "doping_at_that_power_factor_per_cm3": {"300 K": 3e+19, "600 K": 8e+19, "900 K": 1e+20}, "seebeck_coefficient_at_that_power_factor_microvolt_per_K": {"300 K": -133, "600 K": -136, "900 K": -145}, "gap_of_these_bands_eV": 7.26}, "structure": {"cell": {"a": 5.291, "b": 9.079, "c": 10.238, "beta": 101.25}, "sites": [["K", "2a", 0, 0, 0], ["Na", "2d", 0, 0.5, 0.5], ["Mg", "4h", 0, 0.1659, 0.5], ["Si", "8j", 0.0816, 0.33, 0.2259], ["O", "4i", 0.447, 0, 0.8307], ["O", "8j", 0.1407, 0.3187, 0.3833], ["O", "8j", 0.1909, 0.2473, 0.8403], ["F", "4i", 0.0945, 0, 0.3913]], "relaxed_in": "r²SCAN", "starting_structure": "a calculated one from the Materials Project"}, "ground_state": {"method": "r²SCAN", "program": "dft", "energy_above_hull_meV_per_atom": 0, "magnetic_order": "none"}, "notes_on_the_results": {"notes": ["The bands are r²SCAN's, corrected by a fit to HSE06's own levels at 41 k-points. Near the edges the fit misses a point that is left out of it by about 2 meV, on average.", "The bands have a gap of 7.26 eV, against a gap of 6.14 eV in r²SCAN with spin–orbit coupling.", "Within 0.3 eV of their bottom, the conduction bands have minima at Γ (one valley).", "The sums count the calculated bands' states within 1.2 eV of the band edges, with BoltzTraP2's limit on the Fermi function's argument (fd._FD_XMAX) set to 60. For the second set, our script finds the mean squared velocity at each energy in bins of 0.005 meV, on up to eight randomly shifted k-meshes.", "BoltzTraP2 interpolated the bands from 390 k-points that symmetry leaves distinct, and misses further points near the edges by about 1 meV. The crystal's lattice planes lie up to 10.0 Å apart, so each k-point near a band edge was put on a line of 12 across the zone, at right angles to those planes. As a check, the sums were repeated with lines of half as many, and with a Fourier series that is smoother from one line to the next, each time with other random shifts. That changes the given tables of Seebeck coefficients and conductivities by 1% or less, with a coefficient's size taken as at least 86 μV/K and at most 500.", "A null Seebeck coefficient at one doping is where the Fermi level would lie over 0.5 eV beyond the gap, which wasn't calculated."]}, "run_times": {"this_property": ["r²SCAN+SOC single point with band energies, 4 runs (20 atoms, 45 k-points): from 14 s (bands at 11 k-points) to 39 s (bands at 76 k-points) on 16 vCPUs (AMD EPYC), summing to 1.8 min.", "Gaussian-process model of a hybrid's correction to the bands, 3 runs: 2 s each on 4 vCPUs (AMD EPYC), summing to 6 s.", "HSE06+SOC single point with band energies, 2 runs (20 atoms, 24 k-points, light settings): 2.0 min (bands at 12 k-points) and 2.3 min (bands at 18 k-points) on 16 vCPUs (AMD EPYC).", "r²SCAN+SOC single point with band energies, 3 runs (20 atoms, 45 k-points): from 67 s (bands at 84 k-points) to 2.7 min (bands at 85 k-points) on 16 vCPUs (Intel Xeon), summing to 5.8 min.", "BoltzTraP2, band interpolation and Boltzmann transport, 3 runs (20 atoms, 12 bands): from 32 s to 35 s (both of those: 390 irreducible k-points) on 4 vCPUs (AMD EPYC), summing to 1.7 min.", "BoltzTraP2, band interpolation and search for valleys (20 atoms, 12 bands, 143 irreducible k-points): 3 s on 4 vCPUs (AMD EPYC).", "Together these used 3.3 vCPU-hours."]}}